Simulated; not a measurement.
{"material": "amorphous C₆₁H₃₉ at 1.654 g/cm³", "nominal_atomic_percent": {"C": 61.0, "H": 39.0}, "how_its_cells_were_made": "Learned potentials (NEPs) cooled 6 melts of about 139 atoms (starting temperature 4000 K) at 8.8 to 35 K/ps, at the stated density. Of several coolings of each, the amorphous one of lowest energy was annealed by the learned potential PET-MAD. The amorphous ones were 5 from NEP89. VASP, in r²SCAN+rVV10 without spin, then relaxed each glass's atoms at 0 K. Springs hindered gas molecules from forming while it was hot. The density is an input. So fast a quench leaves far more dangling bonds than a real film has, and the composition may really crystallise or unmix.", "remarks": ["Some of these results are doubtful; see the notes after them."], "cells": 5, "density": {"method": "It's an input.", "g_per_cm3": 1.65}, "pressure": {"method": "The static pressure at that density, in r²SCAN+rVV10 by our DFT code.", "known_error": "It was within 1.5 GPa of VASP's in 19 films. It depends on the quench, and isn't a prediction of a deposited film's stress.", "gpa": 2.6}, "thermal_conductivity": {"method": "Calculated by the harmonic theory of Allen and Feldman, in r²SCAN+rVV10 without spin, by our plane-wave PAW DFT code. That relaxed each cell's atoms again at its volume, to 0.003 eV/Å, and found its force constants by perturbation theory, at 500 eV and the k-point (¼, ¼, ¼). They were interpolated to 4×4×4 wavevectors. The long-ranged forces of the Born charges are left out in every cell, where the filled and empty levels at that k-point, which may be a defect's, lie within 0.5 eV, and the levels there are smeared by 0.05 eV. A mode's diffusivity sums its couplings to the others by the heat flux, and we gave that sum's delta function a Gaussian's standard deviation of 2.5 meV, which is four spacings of the lower half of the modes. The modes have Bose–Einstein statistics, and the structure is frozen at every temperature. Anharmonicity, the long free paths of sound waves, any electrons' heat and a film's interfaces are left out.", "known_error": "It failed its check, and can read far too low. For 17 films of silicon nitride, silicon and carbon at room temperature, it gave a median 0.7 of the measured value, and 0.4 to 1.0 for eight in ten. It told them apart no better than one constant does. Hydrogenated silicon came out at a third of the measured value, and a bulk diamond-like carbon at under a tenth. Three carbon films read 0.8 to 1.5 at room temperature, and 0.4 to 0.9 at 100 K.", "numerical_tests": "In tests on ten networks' cells, more k-points moved the value at 300 K by 1% or less, and the Born charges' forces by up to 3%. Twice the atoms raised silicon's by 11%. VASP's force constants, with our own sum, agreed within about 1% in one cell.", "at_300_k_w_per_m_k": 0.931, "its_standard_error_over_the_cells": 0.04, "by_cell_at_300_k_w_per_m_k": {"1": 1.02, "2": 0.973, "3": 0.819, "4": 0.831, "5": 1.02}, "thermal_diffusivity_at_300_k_mm2_per_s": 0.557, "by_temperature_w_per_m_k": {"100 K": 0.348, "150 K": 0.53, "200 K": 0.687, "250 K": 0.82, "300 K": 0.931, "400 K": 1.1, "500 K": 1.22, "600 K": 1.3}}, "minimum_thermal_conductivity": {"method": "Cahill and Pohl's formula, for comparison, with the speeds of sound from Voigt's averages of VASP's r²SCAN+rVV10 elastic constants. For those a learned potential proposed how the ions follow a strain.", "known_error": "For 17 films, the value at 300 K was a median 0.75 of the measured one, and 0.55 to 1.5 for eight in ten. It told them apart no better than one constant does.", "longitudinal_and_transverse_speeds_km_per_s": [8.16, 4.48], "at_300_k_w_per_m_k": 1.7, "at_high_temperature_w_per_m_k": 2.4}, "thermodynamics": {"method": "Our harmonic sums over the same r²SCAN+rVV10 modes of our DFT code, at constant volume.", "known_error": "They weren't checked against measurements. They leave out anharmonicity, expansion, the glass transition and the configurational entropy.", "heat_capacity_j_per_g_k": {"100 K": 0.265, "150 K": 0.446, "200 K": 0.631, "250 K": 0.82, "300 K": 1.01, "400 K": 1.37, "500 K": 1.67, "600 K": 1.91}, "vibrational_entropy_at_300_k_j_per_k_and_mole_of_atoms": 6.04, "zero_point_energy_mev_per_atom": 220.0}, "vibrations": {"method": "Our sums over the same harmonic r²SCAN+rVV10 modes and Allen–Feldman diffusivities of our DFT code, with the cells pooled. A participation ratio is 1 where all atoms share a mode's energy equally.", "known_error": "They weren't checked against measurements. In four cells of various glasses, VASP's wavenumbers agreed within about 5 cm⁻¹ (root mean square). So small a cell describes the lowest band poorly, and overstates a localised mode's participation ratio.", "columns": ["per cent of the modes", "their mean diffusivity in mm²/s", "per cent of the conductivity at 300 K", "their mean participation ratio at Γ"], "by_wavenumber_per_cm": {"0 to 200": [6.6, 0.871, 31.7, 0.28], "200 to 400": [10.1, 0.647, 31.8, 0.34], "400 to 600": [9.6, 0.535, 18.8, 0.37], "600 to 800": [9.7, 0.448, 10.8, 0.31], "800 to 1000": [11.7, 0.235, 4.2, 0.23], "1000 to 1200": [10.1, 0.19, 1.6, 0.23], "1200 to 1400": [15.0, 0.14, 0.9, 0.21], "1400 to 1600": [11.8, 0.087, 0.2, 0.13], "1600 to 1800": [2.3, 0.04, 0.0, 0.06], "2800 to 3000": [1.5, 0.001, 0.0, 0.01], "3000 to 3200": [9.2, 0.003, 0.0, 0.02], "3200 to 3400": [2.2, 0.002, 0.0, 0.01]}}, "notes_on_the_results": {"remarks": ["1 of the 6 melts ended with crystallites or stacked layers, and is left out.", "The cells together hold free molecules, which a real film might lose: 1 C3H6."]}, "run_times": ["r²SCAN+rVV10 relaxation, perturbation theory and Allen–Feldman sums in our DFT code, 5 runs (138 to 139 atoms): 611 to 673 s each on 16 vCPUs (AMD EPYC)."]}